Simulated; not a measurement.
{"formula": "Ta4Nb2Si3C3", "space_group": "C2/c", "property": "Bader charges", "method": {"name": "r²SCAN, with Bader's analysis of the density", "program": "our DFT code", "known_error": "In our tests on over 100 crystals, our DFT code's and VASP's mean charges of an element differed by 0.01 e in the median, and by about 0.3 e at most, in perchlorates, where our DFT code's match a calculation with all the electrons."}, "notes": ["A Bader charge is not an oxidation state: in a salt it's usually smaller, and in an alloy it also counts how the atoms share the space.", "Our own script averages the atoms' charges, and gives any maximum of the density on a bond between two like atoms of a non-metal or metalloid to those atoms.", "Electrons between the atoms, as in an electride, count as an atom's unless the density has a maximum there.", "The values leave out spin–orbit coupling."], "values": {"mean_charges_e": {"Ta": 1.47, "Nb": 1.34, "Si": -0.94, "C": -1.92}, "mean_basin_volumes_Å3": {"Ta": 12.8, "Nb": 12.7, "Si": 18.1, "C": 11.4}}, "structure": {"cell": {"a": 9.656, "b": 5.577, "c": 12.702, "beta": 104.68}, "sites": [["Ta", "8f", 0.1155, 0.0851, 0.0965], ["Ta", "8f", 0.2187, 0.0826, 0.4035], ["Nb", "8f", 0.0498, 0.4174, 0.9019], ["Si", "4e", 0, 0.9184, 0.25], ["Si", "8f", 0.1676, 0.4158, 0.2502], ["C", "4c", 0.25, 0.25, 0], ["C", "8f", 0.0846, 0.2463, 0.5]], "relaxed_in": "r²SCAN", "starting_structure": "a calculated one from the Open Quantum Materials Database"}, "ground_state": {"method": "r²SCAN", "program": "our DFT code", "energy_above_hull_meV_per_atom": 83, "magnetic_order": "none"}, "run_times": {"this_property": ["Our DFT code, r²SCAN single point with Bader charges (24 atoms, 288 k-points): 46 s on 16 vCPUs (Intel Xeon)."]}}